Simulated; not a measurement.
{"formula": "BiPO4", "space_group": "P2_1/m", "property": "surface energy and band edges", "of": {"face": "(1 0 1)", "termination": "O, with O at 0.37 Å and BiP at 1.08 Å beneath it as cut"}, "method": {"name": "r²SCAN on a slab, with HSE06 for the band edges that are marked so", "program": "dft", "known_error": "In our tests on ten faces, ionisation energies were on average 0.4 eV off in HSE06 and 0.8 in r²SCAN, and up to 1.1 and 1.7 too low (MgO), and seven faces' affinities 0.3 and 0.4 eV off on average, and up to 0.9 and 1.2; the surface energy is untested."}, "notes": ["The band edges are the crystal's own, and leave out the face's states in the gap.", "The cut isn't flat, but goes round some atoms.", "The slab is bare and stoichiometric. A learned potential (PET-OMat) chose its cut and starting positions, from which r²SCAN relaxed it, with its middle held. A reconstruction may have been missed.", "The remaining notes are on the crystal's structure and ground state.", "With spin–orbit coupling a gap in r²SCAN is usually too narrow, so it needn't be nearer the real one than the gap without."], "caution": "The crystal's structure or ground state is in some doubt; see the notes after the results.", "values": {"surface_energy_J_per_m2": 0.53, "ionisation_energy_eV": 7.69, "electron_affinity_eV": 3.15, "ionisation_energy_hse06_eV": 8.24, "electron_affinity_hse06_eV": 2.95, "gap_at_face_eV": 3.67, "filled_surface_states_above_valence_top_eV": 0.51, "empty_surface_states_below_conduction_bottom_eV": 0.36, "tensile_surface_stress_averaged_over_directions_N_per_m": 1.1, "outer_atoms_move_out_from_slab_middle_A": {"O": -0.32}}, "structure": {"cell": {"a": 4.729, "b": 7.105, "c": 4.883, "beta": 96.7}, "sites": [["Bi", "2e", 0.1627, 0.25, 0.1398], ["P", "2e", 0.6933, 0.25, 0.6259], ["O", "2e", 0.3675, 0.25, 0.605], ["O", "2e", 0.7639, 0.25, 0.324], ["O", "4f", 0.1741, 0.5801, 0.2094]], "relaxed_in": "r²SCAN", "starting_structure": "a calculated one from the Materials Project", "slab": {"atoms": 72, "thickness_A": 19.2, "surface_cell": {"a": 7.18, "b": 7.11, "gamma": 90.0}}}, "ground_state": {"method": "r²SCAN", "program": "dft", "energy_above_hull_meV_per_atom": 0, "magnetic_order": "none"}, "notes_on_the_results": {"notes": ["The cut breaks 11.8 Bi–O (2.36 to 2.50 Å) bonds per nm², besides 3.9 Bi–O (2.88 Å) contacts, for the two new faces together.", "The values leave out spin–orbit coupling, which takes the crystal's gap from 4.54 to 3.89 eV, and can move both band edges.", "The remaining notes are on the crystal's structure and ground state.", "The crystal's relaxation moved far from the starting structure.", "Without spin–orbit coupling, a wide gap in r²SCAN of an oxide of Bi is typically within about 10% of the measured edge of absorption."]}, "run_times": {"this_property": ["The learned potential PET-OMat, first guess at the structure, which DFT may not use (12 atoms): 12 s on 4 vCPUs (AMD EPYC).", "The learned potential PET-OMat, screening and relaxations of candidate slabs, 3 runs (at most 128 atoms): from 94 s (1 face) to 6.2 min (13 faces) on 16 vCPUs, summing to 11 min.", "r²SCAN relaxation in a fixed cell, 5 runs (cell with vacuum): from 14 s (24 atoms, 16 k-points, 9 steps) to 33 s (48 atoms, 9 k-points, 7 steps) on 16 vCPUs, summing to 2.1 min.", "r²SCAN single point, 5 runs (cell with vacuum): from 9 s (24 atoms, 25 k-points) to 21 s (72 atoms, 9 k-points) on 16 vCPUs (AMD EPYC), summing to 69 s.", "r²SCAN single point, 5 runs: from 8 s (24 atoms, 9 k-points, cell with vacuum) to 20 s (48 atoms, 4 k-points, cell with vacuum) on 4 vCPUs (AMD EPYC), summing to 57 s.", "r²SCAN single point with band energies, 2 runs (cell with vacuum): 28 s (36 atoms, 25 k-points, bands at 38 k-points) and 38 s (72 atoms, 9 k-points, bands at 16 k-points) on 16 vCPUs (AMD EPYC).", "r²SCAN single point with band energies, 2 runs (12 atoms, bands at 1 k-point): 8 s (45 k-points) and 9 s (48 k-points) on 4 vCPUs (AMD EPYC).", "HSE06 single point with band energies (12 atoms, 45 k-points, bands at 8 k-points): 17 s on 16 vCPUs (AMD EPYC).", "HSE06 single point, 2 runs (cell with vacuum): 17 s (24 atoms, 9 k-points) and 38 s (48 atoms, 4 k-points) on 16 vCPUs (AMD EPYC).", "Together these used 4.5 vCPU-hours.", "These runs were for 3 cuts of its faces together."]}}